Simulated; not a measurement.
{"material": "amorphous Pb₂₈Bi₂₄Ti₁₃Te₃₅ oxide", "family": "optical oxide films and glasses", "design": {"base": "Te", "second": "Ti", "second_percent": 13, "third": "Pb", "third_percent": 28, "fourth": "Bi", "fourth_percent": 24}, "nominal_atomic_percent": {"Bi": 9.23, "O": 61.54, "Pb": 10.77, "Te": 13.46, "Ti": 5.0}, "method": "One cell of this glass, which learned potentials quenched from the melt and DFT then relaxed. One cell's values scatter about the glass's. Springs kept the hot anions from pairing. So fast a quench leaves more disorder than a real glass has, and the composition may really crystallise or unmix. VASP then calculated the cells in r²SCAN+rVV10 at one k-point, without spin. A cell counts as relaxed if no force is over 0.15 eV/Å. A learned potential proposes how the ions follow a strain or a field, and directions in which it slides are pinned. That can leave one cell's modulus a fifth too high. The moduli are Voigt's averages, an upper bound. Neighbours are counted within 1.32 times the cation's usual distance to its three nearest anions, and their means are over the cations. The mean bond length averages each kind of bond's median. The formation energy is from the elements' crystals and molecules, whose runs had their own cutoff and k-meshes, with no correction. The electrons' responses are plain r²SCAN's. The spectrum is of independent electrons on a finer mesh, with the empty bands raised by HSE06's shift. Tauc's line is fitted where α is 30,000 to 200,000 per cm, and no gap is given where it ends well below the cells' lowest transitions. The index is at 633 nm, from ε∞ in a finite field, with that spectrum's dispersion.", "check_against_measurements": {"summary": "Against measurements on dense films and bulk glasses of oxides and oxynitrides, this method's mean error, and its root-mean-square error in a change, were: density 1% low and 5% (45 cases); Young's modulus 18% low and 21% (29 cases); index 1% high and 3% (34 cases); dielectric constant κ 3% low and 37% (76 cases); Tauc gap 13% low and 23% (31 cases, and 1 with no value). Over amorphous materials of all sorts, they were 1% high and 2% for 50 bond lengths, and 1% high and 13% for 53 coordination numbers. No formation energy or thermal conductivity was compared.", "properties": {"density": {"bar": "met", "least_change_taken_as_resolved": "12%"}, "Young's modulus": {"bar": "missed, with an error in a change of 21% (23% among films), against a bar of 11% and 64% for predicting no change", "least_change_taken_as_resolved": "26%"}, "refractive index": {"bar": "missed, with an error in a change of 4.1% among films, against a bar of 3.5% and 19% for predicting no change", "least_change_taken_as_resolved": "7%"}, "dielectric constant κ": {"bar": "missed, with an error in a change of 37% (45% among films), against a bar of 15% and 90% for predicting no change", "least_change_taken_as_resolved": "57%"}, "Tauc gap": {"bar": "missed, with an error in a change of 23%, against a bar of 9% and 39% for predicting no change", "least_change_taken_as_resolved": "26%"}, "mean bond length": {"bar": "missed, with an error in a change of 2.7% among films, against a bar of 2% and 22% for predicting no change", "least_change_taken_as_resolved": "4%"}, "mean coordination number": {"bar": "missed, with an error in a change of 13% (15% among films), against a bar of 10% and 69% for predicting no change", "least_change_taken_as_resolved": "17%"}}}, "atoms_in_the_cell": {"Bi": 10, "O": 64, "Pb": 11, "Te": 14, "Ti": 5}, "density_g_per_cm3": 6.797, "youngs_modulus_gpa": 42.322, "mean_coordination": 4.825, "mean_bond_length_angstrom": 2.226, "formation_energy_ev_per_atom": -1.531, "bulk_modulus_gpa": 30.358, "shear_modulus_gpa": 16.693, "failures": [], "structure_from_the_learned_potential": {"cubic_cell_side_angstrom": 12.38, "positions_angstrom": {"Bi": [[7.381, 8.775, 5.04], [8.097, 1.764, 12.231], [2.474, 2.94, 7.351], [7.371, 11.573, 2.174], [11.964, 7.296, 9.329], [10.298, 4.254, 10.221], [0.513, 11.564, 0.107], [10.376, 9.739, 6.977], [2.384, 4.753, 3.293], [6.561, 4.573, 9.999]], "O": [[10.039, 11.944, 8.19], [1.743, 9.632, 0.31], [0.827, 9.231, 7.947], [11.166, 8.814, 3.169], [4.332, 12.196, 8.607], [4.162, 9.785, 1.747], [4.198, 2.825, 11.708], [8.481, 5.721, 10.066], [0.068, 1.412, 3.961], [11.058, 5.39, 8.522], [8.001, 3.045, 10.398], [0.708, 3.59, 8.191], [0.871, 3.873, 1.944], [9.626, 8.113, 5.647], [8.287, 0.533, 3.537], [8.616, 9.901, 2.647], [0.144, 6.512, 3.341], [6.91, 10.941, 4.553], [10.265, 3.572, 3.356], [5.404, 6.732, 1.22], [8.802, 5.446, 0.416], [2.324, 7.203, 9.996], [0.823, 6.55, 7.452], [9.69, 6.764, 3.243], [0.081, 1.482, 0.624], [10.041, 11.37, 4.924], [12.186, 8.426, 5.594], [1.426, 4.39, 5.798], [10.235, 8.225, 8.532], [8.863, 12.085, 0.684], [4.811, 6.501, 9.712], [2.802, 2.601, 3.958], [5.827, 8.591, 3.254], [10.906, 0.259, 10.72], [3.406, 10.389, 6.934], [1.58, 9.018, 3.27], [7.838, 0.418, 10.569], [3.754, 7.198, 4.823], [4.178, 8.514, 11.701], [2.476, 12.125, 0.671], [10.737, 6.398, 11.11], [4.39, 5.37, 7.107], [2.662, 1.822, 9.431], [6.458, 6.394, 5.714], [10.096, 2.298, 8.834], [10.161, 8.124, 0.57], [11.232, 3.259, 6.229], [2.322, 6.707, 1.803], [8.613, 4.269, 5.595], [2.74, 10.057, 10.06], [5.439, 2.394, 9.212], [11.157, 5.839, 5.721], [6.216, 1.111, 0.511], [11.985, 11.429, 1.96], [12.214, 4.018, 11.754], [3.822, 4.317, 1.709], [5.222, 9.432, 9.046], [6.39, 3.748, 0.78], [7.77, 7.615, 1.627], [1.741, 1.182, 6.277], [8.262, 10.267, 6.625], [5.546, 8.869, 6.318], [7.222, 4.301, 8.041], [3.426, 7.612, 7.748]], "Pb": [[7.726, 1.615, 8.628], [3.769, 9.426, 4.077], [3.606, 6.053, 0.013], [12.229, 10.561, 4.032], [9.164, 11.122, 10.998], [9.047, 6.123, 7.266], [2.005, 11.377, 8.397], [10.996, 5.161, 1.898], [10.806, 0.985, 2.322], [7.234, 5.408, 2.204], [6.229, 4.166, 6.099]], "Te": [[5.186, 10.586, 7.566], [3.275, 5.946, 8.765], [4.895, 2.614, 1.088], [0.795, 7.84, 2.045], [1.84, 1.047, 4.365], [9.003, 6.971, 11.665], [6.038, 8.511, 1.383], [1.122, 3.006, 0.242], [4.301, 1.218, 10.139], [9.811, 2.937, 5.067], [8.32, 11.986, 5.371], [3.458, 10.442, 0.084], [11.229, 0.803, 8.932], [1.468, 8.142, 6.561]], "Ti": [[9.552, 8.407, 2.238], [4.803, 7.053, 6.224], [3.718, 8.572, 9.942], [10.962, 7.233, 4.619], [12.38, 4.69, 6.804]]}}, "structure_relaxed_by_dft": {"cubic_cell_side_angstrom": 12.192, "positions_angstrom": {"Bi": [[7.309, 8.683, 4.574], [8.0, 1.735, 12.068], [2.434, 2.883, 7.285], [7.024, 11.325, 1.858], [11.656, 7.324, 9.122], [10.009, 4.194, 9.995], [0.492, 11.362, 0.026], [10.138, 9.64, 6.664], [2.497, 4.758, 3.633], [6.285, 4.477, 9.647]], "O": [[9.725, 11.77, 7.823], [2.108, 10.035, 0.973], [0.819, 9.124, 7.768], [11.121, 8.68, 3.041], [4.306, 11.998, 8.578], [4.183, 11.429, 2.149], [4.295, 3.044, 11.93], [8.169, 5.713, 9.915], [0.201, 1.543, 3.874], [10.859, 5.365, 8.343], [7.626, 2.932, 10.293], [0.62, 3.521, 8.119], [1.242, 3.729, 1.431], [9.348, 7.988, 5.314], [7.718, 0.614, 3.23], [8.474, 9.696, 2.922], [0.302, 6.439, 3.374], [6.457, 10.798, 4.291], [10.268, 3.645, 3.197], [5.681, 6.317, 0.656], [8.785, 5.33, 0.444], [2.103, 7.306, 9.936], [0.736, 6.472, 7.353], [9.657, 6.624, 2.999], [12.124, 1.326, 0.455], [9.725, 11.581, 4.556], [11.919, 8.249, 5.549], [1.374, 4.393, 5.745], [9.922, 8.286, 8.294], [8.853, 11.744, 0.687], [4.519, 6.55, 9.938], [2.983, 2.55, 4.308], [5.28, 8.576, 2.46], [11.0, 12.052, 10.25], [3.337, 10.17, 6.863], [1.693, 8.934, 3.492], [7.749, 0.294, 10.416], [3.721, 6.092, 4.911], [4.114, 8.406, 11.996], [2.435, 0.279, 0.083], [10.495, 6.34, 10.888], [4.608, 5.205, 7.559], [2.524, 1.734, 9.312], [6.415, 6.022, 5.722], [9.89, 2.1, 8.875], [9.939, 8.246, 0.425], [10.953, 3.163, 6.197], [2.634, 6.692, 2.133], [8.413, 4.108, 5.268], [2.647, 10.063, 10.311], [5.171, 2.451, 8.873], [10.878, 5.684, 5.574], [6.164, 0.882, 0.559], [11.819, 11.243, 1.943], [11.705, 3.8, 11.498], [4.288, 4.328, 2.191], [4.947, 9.128, 9.072], [6.668, 3.362, 1.151], [7.646, 7.572, 1.664], [1.666, 1.082, 6.316], [8.028, 10.125, 6.124], [5.38, 8.486, 6.283], [7.337, 4.063, 7.846], [3.268, 7.331, 7.551]], "Pb": [[7.607, 1.445, 8.487], [3.907, 9.838, 3.762], [3.556, 5.517, 0.277], [12.041, 10.453, 4.002], [9.049, 10.776, 10.808], [8.748, 5.977, 6.965], [1.982, 11.201, 8.398], [11.072, 5.049, 1.619], [10.462, 0.796, 2.288], [7.272, 5.312, 2.324], [6.188, 3.779, 5.984]], "Te": [[5.113, 10.056, 7.453], [3.11, 5.946, 8.859], [4.965, 2.572, 1.424], [1.072, 7.756, 2.174], [1.887, 1.037, 4.407], [8.766, 6.846, 11.487], [5.974, 8.175, 0.764], [1.0, 2.777, 12.039], [4.23, 1.191, 9.898], [9.741, 2.865, 4.809], [7.923, 11.921, 5.006], [3.616, 10.995, 0.392], [11.052, 0.675, 8.549], [1.456, 7.993, 6.417]], "Ti": [[9.457, 8.325, 2.148], [4.772, 6.597, 6.242], [3.551, 8.516, 10.268], [10.831, 7.06, 4.444], [12.102, 4.622, 6.764]]}}, "run_times": ["melt and quench on the learned potential PET-MAD-S 1.6 (with VASP's single points, to correct its pressure), 6 runs (96 to 104 atoms): 8,194 to 14,254 s each on 4 vCPUs (AMD EPYC).", "r²SCAN+rVV10 relaxation in VASP, 6 runs (96 to 104 atoms): 1,757 to 4,895 s each on 16 vCPUs (AMD EPYC).", "r²SCAN response to a field in VASP, 4 runs (96 to 104 atoms): 1,179 to 9,584 s each on 16 vCPUs (AMD EPYC, Intel Xeon).", "r²SCAN response to a field in VASP (again, by damped steps, as the Born charges had missed their sum rule), 2 runs (99 to 104 atoms): 3,368 to 4,494 s each on 16 vCPUs (AMD EPYC).", "r²SCAN+rVV10 force constants in VASP, 3 runs (99 to 104 atoms): 875 to 1,102 s each on 16 vCPUs (AMD EPYC).", "r²SCAN+rVV10 elastic constants in VASP, 6 runs (96 to 104 atoms): 1,097 to 2,182 s each on 16 vCPUs (AMD EPYC, Intel Xeon).", "HSE06 levels in VASP, 4 runs (96 to 104 atoms): 323 to 430 s each on 16 vCPUs (AMD EPYC, Intel Xeon).", "r²SCAN optical spectrum in VASP, 4 runs (96 to 104 atoms): 762 to 977 s each on 16 vCPUs (AMD EPYC, Intel Xeon).", "r²SCAN response to a field in VASP (again, by damped steps, as the Born charges had missed their sum rule), with no result, 2 runs: 6,491 to 6,624 s each on 16 vCPUs (AMD EPYC)."]}